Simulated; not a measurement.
{"series": "Responses to fields and strains: HfO2 with 4 X on cation sites, 2 Si on cation sites and 2 anion vacancies, in a cell of 32 formula units, stress-free", "what_changes": "the element X", "about": "These values are gathered from the members' own records, and the series may have further members that aren't given here. A pair of members is compared in the methods that have both. The methods disagree on it if two put it in opposite orders, each by more than any stated margin, and it's otherwise too close to tell if one is within that margin. Signs are counted likewise. A percentage is null where the mean size is within the margin. Agreement between methods doesn't show that they're right.", "quantities": [{"quantity": "the polar phase's mean static permittivity", "methods_and_checks": ["DFT, for one domain at 0 K, from structures that the learned potential PET-MAD proposed. Each functional has its own relaxations. Against measurements, the static permittivity of stress-free cells in r²SCAN+rVV10 had errors of −31 to +145% (8 values) in HfO2 and its alloys and −11 to +27% (6 values) in ZrO2 and its alloys."], "members": [{"member": "Al", "note": "In HSE06 the polar cell lies 26% of the way from the pure phase to the monoclinic phase, so its piezoelectric constants can be far from an undistorted one's.", "r²SCAN+rVV10": 23.1, "r²SCAN": 23.7, "PBEsol": 24.1, "LDA": 24.4, "HSE06": 23.7}, {"member": "Y", "note": "In r²SCAN+rVV10, r²SCAN, PBEsol and HSE06 the polar cell lies 26 to 41% of the way from the pure phase to the tetragonal phase, so its piezoelectric constants can be far from an undistorted one's.", "r²SCAN+rVV10": 25.8, "r²SCAN": 30.9, "PBEsol": 27.4, "LDA": 24.6, "HSE06": 30.7}, {"member": "La", "r²SCAN+rVV10": 23.8, "r²SCAN": 24.2, "PBEsol": 24.8, "LDA": 24.4, "HSE06": 23.2}, {"member": "Gd", "note": "In every method the polar cell lies 25 to 40% of the way from the pure phase to the tetragonal phase, so its piezoelectric constants can be far from an undistorted one's.", "r²SCAN+rVV10": 34.7, "r²SCAN": 28.4, "PBEsol": 42.8, "LDA": 24.9}], "agreement": {"margin": 0.2, "all methods": {"on_each_member's_sign": {"agree": 4, "disagree": 0}, "on_each_pair's_order": {"agree": 2, "disagree": 2, "too_close_to_tell": 2}}, "r²SCAN against r²SCAN+rVV10": {"on_each_member's_sign": {"agree": 4, "disagree": 0}, "on_each_pair's_order": {"agree": 5, "disagree": 1}, "mean_difference": -0.05, "mean_absolute_difference_as_percent_of_the_mean_size": 11.5, "mean_absolute_difference_in_changes_between_members_as_percent_of_their_mean_size": 93.5}, "PBEsol against r²SCAN+rVV10": {"on_each_member's_sign": {"agree": 4, "disagree": 0}, "on_each_pair's_order": {"agree": 6, "disagree": 0}, "mean_difference": 2.92, "mean_absolute_difference_as_percent_of_the_mean_size": 10.9, "mean_absolute_difference_in_changes_between_members_as_percent_of_their_mean_size": 59.5}, "LDA against r²SCAN+rVV10": {"on_each_member's_sign": {"agree": 4, "disagree": 0}, "on_each_pair's_order": {"agree": 3, "disagree": 0, "too_close_to_tell": 3}, "mean_absolute_difference_as_percent_of_the_mean_size": 12.0, "mean_absolute_difference_in_changes_between_members_as_percent_of_their_mean_size": 95.4}, "HSE06 against r²SCAN+rVV10": {"on_each_member's_sign": {"agree": 3, "disagree": 0}, "on_each_pair's_order": {"agree": 2, "disagree": 1}, "mean_difference": 1.63, "mean_absolute_difference_as_percent_of_the_mean_size": 8.4, "mean_absolute_difference_in_changes_between_members_as_percent_of_their_mean_size": 203.7}}}, {"quantity": "the polar phase's e33, in C/m²", "methods_and_checks": ["DFT, for one domain at 0 K, from structures that the learned potential PET-MAD proposed. Each functional has its own relaxations. Signs are for an axis along the polarisation, as counted from the fluorite structure. This quantity wasn't checked against measurements in HfO2 or ZrO2."], "members": [{"member": "Al", "note": "In HSE06 the polar cell lies 26% of the way from the pure phase to the monoclinic phase, so its piezoelectric constants can be far from an undistorted one's.", "r²SCAN": -1.53, "PBEsol": -1.48, "LDA": -1.71, "HSE06": -1.53}, {"member": "Y", "note": "In r²SCAN+rVV10, r²SCAN, PBEsol and HSE06 the polar cell lies 26 to 41% of the way from the pure phase to the tetragonal phase, so its piezoelectric constants can be far from an undistorted one's.", "r²SCAN": -2.37, "PBEsol": -1.66, "LDA": -1.41, "HSE06": -1.41}, {"member": "La", "r²SCAN": -0.61, "PBEsol": -0.53, "LDA": -0.51}, {"member": "Gd", "note": "In every method the polar cell lies 25 to 40% of the way from the pure phase to the tetragonal phase, so its piezoelectric constants can be far from an undistorted one's.", "r²SCAN": -1.01, "PBEsol": -7.16, "LDA": -1.46}]}, {"quantity": "the polar phase's d33 with its plane clamped, in pm/V", "methods_and_checks": ["DFT, for one domain at 0 K, from structures that the learned potential PET-MAD proposed. Each functional has its own relaxations. Signs are for an axis along the polarisation, as counted from the fluorite structure. This quantity wasn't checked against measurements in HfO2 or ZrO2."], "members": [{"member": "Al", "note": "In HSE06 the polar cell lies 26% of the way from the pure phase to the monoclinic phase, so its piezoelectric constants can be far from an undistorted one's. The polar phase's softest strain has a modulus of 46 GPa in r²SCAN+rVV10, 39 GPa in r²SCAN, 45 GPa in PBEsol, 50 GPa in LDA and 28 GPa in HSE06, so the constants d that involve it are uncertain.", "r²SCAN": -4.7, "PBEsol": -4.55, "LDA": -5.04, "HSE06": -4.46}, {"member": "Y", "note": "In r²SCAN+rVV10, r²SCAN, PBEsol and HSE06 the polar cell lies 26 to 41% of the way from the pure phase to the tetragonal phase, so its piezoelectric constants can be far from an undistorted one's.", "r²SCAN": -7.99, "PBEsol": -5.36, "LDA": -4.2, "HSE06": -4.34}, {"member": "La", "r²SCAN": -2.18, "PBEsol": -1.8, "LDA": -1.65, "HSE06": -2.35}, {"member": "Gd", "note": "In every method the polar cell lies 25 to 40% of the way from the pure phase to the tetragonal phase, so its piezoelectric constants can be far from an undistorted one's.", "r²SCAN": -3.15, "PBEsol": -36.9, "LDA": -4.38}]}, {"quantity": "the tetragonal phase's mean static permittivity", "methods_and_checks": ["DFT, for one domain at 0 K, from structures that the learned potential PET-MAD proposed. Each functional has its own relaxations. Against measurements, the static permittivity of stress-free cells in r²SCAN+rVV10 had errors of −31 to +145% (8 values) in HfO2 and its alloys and −11 to +27% (6 values) in ZrO2 and its alloys."], "members": [{"member": "Al", "note": "In every method the tetragonal cell has distorted with the cell's own period, and only 36 to 67% of the Hf and Zr that could have eight bonds keep them. That can halve its permittivity.", "r²SCAN+rVV10": 25.4, "r²SCAN": 25.8, "PBEsol": 27.1, "LDA": 26.9, "HSE06": 24.8}, {"member": "Y", "note": "In every method the tetragonal cell has distorted with the cell's own period, and only 51 to 72% of the Hf and Zr that could have eight bonds keep them. That can halve its permittivity. In r²SCAN+rVV10 the tetragonal cell would deform if it were wholly free, so its permittivity is only that of a held cell. The other methods weren't tested for that.", "PBEsol": 29.8, "LDA": 27.9, "HSE06": 28.2}, {"member": "La", "note": "In every method the tetragonal cell has distorted with the cell's own period, and only 41 to 46% of the Hf and Zr that could have eight bonds keep them. That can halve its permittivity.", "r²SCAN+rVV10": 25.3, "r²SCAN": 26.6, "PBEsol": 26.3, "LDA": 24.5, "HSE06": 25.3}, {"member": "Gd", "note": "In every method the tetragonal cell has distorted with the cell's own period, and only 36 to 41% of the Hf and Zr that could have eight bonds keep them. That can halve its permittivity.", "r²SCAN+rVV10": 24.7, "r²SCAN": 25.5, "PBEsol": 26.2, "LDA": 24.8, "HSE06": 24.4}]}, {"quantity": "the monoclinic phase's mean static permittivity", "methods_and_checks": ["DFT, for one domain at 0 K, from structures that the learned potential PET-MAD proposed. Each functional has its own relaxations. Against measurements, the static permittivity of stress-free cells in r²SCAN+rVV10 had errors of −31 to +145% (8 values) in HfO2 and its alloys and −11 to +27% (6 values) in ZrO2 and its alloys."], "members": [{"member": "Al", "r²SCAN+rVV10": 16.8, "r²SCAN": 17.0, "PBEsol": 18.1, "LDA": 17.7, "HSE06": 16.5}, {"member": "Y", "r²SCAN+rVV10": 16.3, "r²SCAN": 16.7, "PBEsol": 17.2, "LDA": 16.4, "HSE06": 16.2}, {"member": "La", "note": "In HSE06 the monoclinic cell lies 25% of the way from the pure phase to the tetragonal phase, so its permittivity can be far from an undistorted one's. Of two searches for the stress-free monoclinic phase, before any neutral vacancy was added, the less distorted cell was kept, which lay 19% of the way to another phase or variant. The other, at 26%, was 3 meV per formula unit lower in r²SCAN+rVV10.", "r²SCAN+rVV10": 17.9, "r²SCAN": 18.0, "PBEsol": 18.5, "LDA": 17.7, "HSE06": 17.3}, {"member": "Gd", "r²SCAN+rVV10": 16.6, "r²SCAN": 17.1, "PBEsol": 17.5, "LDA": 16.7, "HSE06": 16.6}], "agreement": {"margin": 0.2, "all methods": {"on_each_member's_sign": {"agree": 4, "disagree": 0}, "on_each_pair's_order": {"agree": 4, "disagree": 0, "too_close_to_tell": 2}}, "r²SCAN against r²SCAN+rVV10": {"on_each_member's_sign": {"agree": 4, "disagree": 0}, "on_each_pair's_order": {"agree": 5, "disagree": 0, "too_close_to_tell": 1}, "mean_difference": 0.3, "mean_absolute_difference_as_percent_of_the_mean_size": 1.8, "mean_absolute_difference_in_changes_between_members_as_percent_of_their_mean_size": 28.0}, "PBEsol against r²SCAN+rVV10": {"on_each_member's_sign": {"agree": 4, "disagree": 0}, "on_each_pair's_order": {"agree": 5, "disagree": 0, "too_close_to_tell": 1}, "mean_difference": 0.925, "mean_absolute_difference_as_percent_of_the_mean_size": 5.5, "mean_absolute_difference_in_changes_between_members_as_percent_of_their_mean_size": 42.0}, "LDA against r²SCAN+rVV10": {"on_each_member's_sign": {"agree": 4, "disagree": 0}, "on_each_pair's_order": {"agree": 4, "disagree": 0, "too_close_to_tell": 2}, "mean_difference": 0.225, "mean_absolute_difference_as_percent_of_the_mean_size": 1.9, "mean_absolute_difference_in_changes_between_members_as_percent_of_their_mean_size": 66.0}, "HSE06 against r²SCAN+rVV10": {"on_each_member's_sign": {"agree": 4, "disagree": 0}, "on_each_pair's_order": {"agree": 5, "disagree": 0, "too_close_to_tell": 1}, "mean_difference": -0.25, "mean_absolute_difference_as_percent_of_the_mean_size": 1.5, "mean_absolute_difference_in_changes_between_members_as_percent_of_their_mean_size": 40.0}}}]}